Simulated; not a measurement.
{"formula": "Gd3Lu13O24", "space_group": "C2", "property": "spontaneous polarisation and its reversal", "method": {"name": "r²SCAN, by the Berry phase along a path from a relaxed non-polar structure, at 0 K", "program": "The DFT code, with our own scripts for that structure, the path, the branch and the barrier", "known_error": "In our tests on 22 ferroelectric phases, the polarisation at 0 K was typically 28% from the one measured at finite temperature and usually too high, by half or more in all five with barriers under 5 meV per atom. At worst it was 6.6 times the measured one in SrBi₂Ta₂O₉ and 3.5 times in Sn₂P₂S₆, or 1.9 and 2.3 times other published values, which we took up only after seeing those misses. No measurement tests the barrier or the field."}, "notes": ["The polarisation by this route is the change from the reference, a non-polar structure halfway to the reversed crystal, on the one branch that the Berry phase follows over 11 points of a path from there to the crystal, which are interpolated and not relaxed. It is the charge that this route carries, and one that moves other atoms, or turns whole molecules, can give another size or the opposite sign.", "The reference was relaxed with its symmetry held, and is given with its own axes, origin and order of sites.", "The shifts of the crystal's sites run from the reference to the crystal, and are measured from the mean of the O atoms.", "The reference is the top of the path. Another route could be easier.", "The ideal field comes from the path's steepest slope of the energy against the polarisation, with the whole crystal turning over at once. Real crystals switch at far lower fields, by moving the walls between domains, if they don't break down first.", "Of four far references that were found, DFT was given only the two that a learned potential, PET-OMat, chose after relaxing each itself. No value here is the potential's.", "References were sought only in the crystal's primitive cell. An antipolar order that needs a larger cell wasn't tried, and could lie far lower, even below the crystal.", "Beside a near reference, a far one is taken for the top of the polar well only where a firm path with a low barrier leads to it.", "The remaining notes are on the crystal's structure and ground state.", "The gap in r²SCAN is typically 20 to 30% too narrow, by our tests.", "r²SCAN can choose the wrong magnetic order, or give one to a crystal that really has none."], "caution": "Some of these results are doubtful; see the notes after them.", "values": {"spontaneous_polarisation_μC_per_cm2": null, "switching_barrier_upper_bound_meV_per_atom": 182, "polar_well_depth_upper_bound_meV_per_atom": 182, "ideal_switching_field_upper_bound_MV_per_cm": 65.6, "polarisation_by_this_route_μC_per_cm2": 59.2, "its_components_along_the_axes_μC_per_cm2": {"b": 59.2}, "quanta_between_branches_μC_per_cm2": {"b": 29.4}, "shifts_along_the_polarisation_Å": {"Gd1": 0.11, "Gd2": 0.43, "Lu1": 0.07, "Lu2": 1.21, "Lu3": 0.38, "Lu4": 0.65, "Lu5": 0.67, "Lu6": 0.45, "Lu7": 0.21, "Lu8": 0.23, "O1": 0.21, "O2": 0.06, "O3": 0.27, "O4": 0.14, "O5": 0.57, "O6": -0.78, "O7": 0.48, "O8": -0.68, "O9": 0.41, "O10": -0.54, "O11": -0.6, "O12": 0.43}, "reference_band_gap_eV": 3.4, "reference_energy_above_the_crystal_meV_per_atom": 182, "reference_structure": {"space_group": "F222", "cell": {"a": 9.194, "b": 15.539, "c": 15.825}, "sites": [["Gd", "4a", 0, 0, 0], ["Gd", "8g", 0, 0, 0.2733], ["Lu", "4b", 0, 0, 0.5], ["Lu", "8f", 0, 0.2277, 0], ["Lu", "8j", 0.0407, 0.25, 0.25], ["Lu", "16k", 0.2284, 0.1372, 0.3915], ["Lu", "16k", 0.2297, 0.1218, 0.8618], ["O", "8f", 0, 0.3644, 0], ["O", "8g", 0, 0, 0.139], ["O", "8h", 0.25, 0.25, 0.6023], ["O", "8i", 0.25, 0.1442, 0.25], ["O", "16k", 0.0991, 0.136, 0.7421], ["O", "16k", 0.104, 0.2423, 0.1209], ["O", "16k", 0.1525, 0.1173, 0.9938], ["O", "16k", 0.1561, 0.0034, 0.3846]]}}, "structure": {"cell": {"a": 14.74, "b": 10.445, "c": 10.434, "beta": 134.88}, "sites": [["Gd", "2a", 0, 0, 0], ["Gd", "4c", 0.2174, 0.5307, 0.968], ["Lu", "2a", 0, 0.4956, 0], ["Lu", "2b", 0, 0.0642, 0.5], ["Lu", "2b", 0, 0.5657, 0.5], ["Lu", "4c", 0.003, 0.7795, 0.2525], ["Lu", "4c", 0.0039, 0.283, 0.2568], ["Lu", "4c", 0.2179, 0.0317, 0.4691], ["Lu", "4c", 0.2494, 0.28, 0.7814], ["Lu", "4c", 0.2488, 0.7824, 0.7141], ["O", "4c", 0.0965, 0.4103, 0.7015], ["O", "4c", 0.0963, 0.6514, 0.991], ["O", "4c", 0.0973, 0.9114, 0.4882], ["O", "4c", 0.1015, 0.1547, 0.2144], ["O", "4c", 0.1258, 0.1429, 0.7763], ["O", "4c", 0.1287, 0.9148, 0.9754], ["O", "4c", 0.13, 0.6391, 0.4775], ["O", "4c", 0.1305, 0.4244, 0.2828], ["O", "4c", 0.1367, 0.3726, 0.0188], ["O", "4c", 0.1375, 0.6877, 0.755], ["O", "4c", 0.1425, 0.182, 0.5237], ["O", "4c", 0.1466, 0.8782, 0.2696]], "relaxed_in": "r²SCAN", "starting_structure": "a guess, made by putting other elements into another crystal's structure, and relaxing or resizing it with learned potentials"}, "ground_state": {"method": "r²SCAN", "program": "dft", "energy_above_hull_meV_per_atom": 6, "magnetic_order": "ferrimagnetic", "kind_of_order_is_decided_in_this_method": false}, "notes_on_the_results": {"notes": ["Those differ slightly, which adds to the error of any difference between the runs, and can by itself fail a check.", "The polarisation is given as this route's and not as the crystal's, since the crystal nearly has a centre of symmetry but for the order of its elements. The route takes ions to other sites, and the crystal's own distortion may give far less.", "The path has a gap at every point that was calculated.", "The search went on to far references, which take a large shear, or a shift of over 1.2 Å for some atom or 0.56 Å as a root mean square. Their paths' values are printed only for comparison, since a real crystal may well not switch by so long a route.", "A far one, in space group F222, lies 312 meV per atom above the crystal. Its unrelaxed path's barrier is 312 meV per atom, and it carries 14.3 μC/cm².", "A far one, in space group C2/m, lies 108 meV per atom above the crystal. Its unrelaxed path's barrier is 489 meV per atom, and it carries 0.4 μC/cm².", "The remaining notes are on the crystal's structure and ground state.", "The magnetic order is undecided, since the lowest states are too close to rank with confidence."]}, "run_times": {"this_property": ["r²SCAN relaxation, 9 runs (40 atoms, spin-polarised): from 24 s (16 k-points, 2 steps) to 3.5 min (3×3×3 k-mesh, 18 steps) on 16 vCPUs (AMD EPYC), summing to 12 min.", "r²SCAN single point, 3 runs (40 atoms, 4×4×4 k-mesh, spin-polarised): 55 to 69 s each on 16 vCPUs (AMD EPYC), summing to 3.1 min.", "r²SCAN single point with band energies, 6 runs (40 atoms, spin-polarised): from 63 s (4×4×4 k-mesh, bands at 4 k-points) to 3.6 min (80 k-points, bands at 96 k-points) on 16 vCPUs (AMD EPYC), summing to 11 min.", "r²SCAN single point with Berry-phase polarisation, 32 runs (40 atoms, 3×3×3 k-mesh, spin-polarised): 37 to 76 s each on 16 vCPUs (AMD EPYC), summing to 27 min.", "The learned potential PET-OMat, screening of polarisation-switching paths (40 atoms, 4 paths): 46 s on 4 vCPUs (AMD EPYC).", "r²SCAN single point with Berry-phase polarisation (40 atoms, 3×3×3 k-mesh, spin-polarised): 6.5 min on 16 vCPUs (AMD EPYC).", "Together these used 16 vCPU-hours."]}}